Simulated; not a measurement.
{"formula": "HgZn3Se4", "space_group": "Pmn2_1", "property": "point defect", "of": {"defect": "interstitial H"}, "method": {"name": "DD-RSH-CAM supercell at one k-point, with the atoms held where r²SCAN+rVV10 left them after a search in PBEsol, and corrected for its size", "program": "VASP 6.6.1, with our DFT code for the band gap and the permittivities, and pydefect 0.10.1 for the correction", "known_error": "Hydrogen's levels were 0.13 eV from measured ones on average in eight semiconductors."}, "notes": ["Charges from +1 to −1 were calculated, in a supercell of 48 atoms whose images lie 9.7 Å apart. There, at one mean-value k-point, away from Γ, VASP relaxed eleven defect structures with PBEsol, and then, with r²SCAN+rVV10, the best at each charge that the defect held. A relaxation stops, often at its first step in the second functional, once it is predicted to gain under 4 meV more in the first or 8 meV in the second, and that gain is counted. One that runs out of steps may have up to 50 meV left. The size correction (after Kumagai and Oba) uses a static permittivity of 10.9 to 11.7 by axis.", "Only its likeliest places were calculated, so a lower one may have been missed. Only the nearest neighbours are listed, so longer bonds may be left out.", "The remaining notes are on the crystal's structure and ground state.", "Without spin–orbit coupling, a narrow gap in r²SCAN+rVV10 of a compound of Sb, Te, Hg or Tl can be too wide as well as too narrow."], "structure": {"cell": {"a": 8.127, "b": 7.031, "c": 6.69}, "sites": [["Hg", "2a", 0, 0.1651, 0], ["Zn", "2a", 0, 0.8261, 0.4948], ["Zn", "4b", 0.2495, 0.3357, 0.4927], ["Se", "2a", 0, 0.161, 0.3953], ["Se", "2a", 0, 0.8109, 0.86], ["Se", "4b", 0.2364, 0.6579, 0.3583]], "relaxed_in": "r²SCAN+rVV10", "starting_structure": "a calculated one from the Alexandria database"}, "values": {"host_band_gap_eV": 2.2, "stable_charges": [1, -1], "transition_levels": [{"charges": "+1/-1", "above_valence_band_eV": 1.95, "below_conduction_band_eV": 0.25}]}, "ground_state": {"method": "r²SCAN+rVV10", "program": "our DFT code", "energy_above_hull_meV_per_atom": 15, "magnetic_order": "none"}, "notes_on_the_results": {"notes": ["VASP then ran DD-RSH-CAM on three of the defect's structures and on the perfect cell, with the atoms held. Those are the states that were stable in r²SCAN or might become so, and the hybrid hasn't tested any other charge. The valence-band top is the perfect cell's highest level, moved by r²SCAN's step from its k-point to the true top, and the gap of 2.2 eV is DD-RSH-CAM's by our DFT code. These values leave out spin–orbit coupling, which narrows the ground state's gap by 0.10 eV. DD-RSH-CAM's share of exact exchange falls from 100% at short range to 14% at long range, which is the inverse of the crystal's electronic permittivity, and is half way between at 0.4 Å.", "As the Fermi level rises through the gap, the defect's charge goes from +1 to −1. (+1/−1) lies 1.95 eV above the valence-band top and 0.25 eV below the conduction-band bottom. It takes more than one electron at once (negative U), and there the charge 0 lies 0.24 eV higher by a hydrogen-like estimate.", "Counting from the valence-band top, the study from r²SCAN+rVV10's energies, in HSE06's gap of 1.7 eV, has (+1/−1) at 1.46 eV. That puts (+1/−1) 0.23 eV below HSE06's conduction-band bottom.", "At a charge of +1, it has 1 Se at 1.49 Å. At a charge of −1, it has 1 Zn at 1.66 Å and 1 Hg at 2.04 Å, and one Zn atom has moved 0.8 Å towards it."]}, "run_times": {"this_property": ["Our DFT code, r²SCAN DFPT permittivity and Born charges with their ground state (16 atoms, 72 k-points, 294-point k-mesh for the density and further k-points of its own for the field's response): 3.8 min on 16 vCPUs (AMD EPYC).", "Our DFT code, RPA@r²SCAN dielectric matrix at one q-point with its ground state (16 atoms, 2 k-points, 1,595 empty bands, 150 eV screening cutoff): 49 s on 16 vCPUs (AMD EPYC).", "Our DFT code, DD-RSH-CAM single point (16 atoms, 54 k-points): 3.8 min on 16 vCPUs (AMD EPYC).", "Our DFT code, r²SCAN single point, 2 runs (16 atoms): 26 s (36 k-points) and 62 s (96 k-points) on 4 vCPUs (Intel Xeon).", "Our DFT code, r²SCAN single point with band energies (16 atoms, 36 k-points, bands at 72 k-points): 19 s on 16 vCPUs (AMD EPYC).", "Our DFT code, r²SCAN single point with band energies, 2 runs (16 atoms): 12 s (36 k-points, bands at 5 k-points) and 51 s (54 k-points, bands at 4 k-points) on 4 vCPUs.", "Our DFT code, HSE06 single point (16 atoms, 54 k-points): 4.9 min on 16 vCPUs (AMD EPYC).", "Our DFT code, r²SCAN DFPT Γ-point phonons, permittivity and Born charges with their ground state (16 atoms, 72 k-points, 150-point k-mesh for the density and further k-points of its own for the field's response): 16 min on 4 vCPUs (Intel Xeon 6975P-C).", "pydefect, finite-size charge corrections, 18 runs: 2 to 4 s each on 4 vCPUs (AMD EPYC), summing to 45 s.", "Its runs, timed or not, include those on the perfect crystal, and the semilocal search for the defect's structures."]}}